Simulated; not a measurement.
{"formula": "Zn5Se4S", "space_group": "R3m", "property": "effective masses", "method": {"name": "r²SCAN without spin–orbit coupling or phonons, as the bare bands' conductivity masses, averaged over each edge's carriers at 300 K", "program": "The DFT code and BoltzTraP2 26.3.1", "known_error": "In our tests against HSE06 with spin–orbit coupling, r²SCAN's mean masses were 8% off for the electrons of 12 semiconductors and 13% off for the holes of nine, which were mostly too light."}, "notes": ["A carrier's mass is the harmonic mean over directions.", "The distance to the next band is the least at one k-point, among the states within 0.1 eV of the edge.", "Spin–orbit coupling splits a degenerate valence top, and can make the holes' density-of-states mass lighter.", "The remaining notes are on the crystal's structure and ground state.", "The gap in r²SCAN is typically 20 to 30% too narrow, by our tests."], "values": {"electron_mass_mₑ": 0.15, "electron_masses_by_direction_mₑ": {"in the ab plane": 0.15, "along c": 0.15}, "electron_density_of_states_mass_mₑ": 0.15, "effective_density_of_conduction_states_at_300_K_per_cm3": 1.4e+18, "conduction_bottom_at": "Γ", "distance_to_the_next_conduction_band_eV": 0.96, "hole_mass_mₑ": 0.83, "hole_masses_by_direction_mₑ": {"in the ab plane": 0.59, "along c": 3.9}, "hole_density_of_states_mass_mₑ": 1.6, "effective_density_of_valence_states_at_300_K_per_cm3": 5.2e+19, "valence_top_at": "Γ", "distance_to_the_next_valence_band_eV": 0.0}, "structure": {"cell": {"a": 3.967, "c": 48.601}, "sites": [["Zn", "3a", 0, 0, 0], ["Zn", "3a", 0, 0, 0.1978], ["Zn", "3a", 0, 0, 0.3956], ["Zn", "3a", 0, 0, 0.5988], ["Zn", "3a", 0, 0, 0.7968], ["Se", "3a", 0, 0, 0.1474], ["Se", "3a", 0, 0, 0.5484], ["Se", "3a", 0, 0, 0.7464], ["Se", "3a", 0, 0, 0.9494], ["S", "3a", 0, 0, 0.3476]], "relaxed_in": "r²SCAN", "starting_structure": "a calculated one from the Materials Project"}, "ground_state": {"method": "r²SCAN", "program": "dft", "energy_above_hull_meV_per_atom": 8, "magnetic_order": "none"}, "notes_on_the_results": {"notes": ["Two bands meet at the valence top."]}, "run_times": {"this_property": ["r²SCAN single point with band energies, 3 runs (10 atoms, 49 k-points): from 5 s (bands at 1 k-point) to 25 s (bands at 90 k-points) on 4 vCPUs (AMD EPYC), summing to 46 s.", "r²SCAN single point with band energies, 4 runs (10 atoms, 49 k-points): from 13 s (bands at 151 k-points) to 23 s (bands at 320 k-points) on 16 vCPUs (AMD EPYC), summing to 69 s.", "BoltzTraP2, band interpolation and Boltzmann transport (10 atoms, 8 bands, 439 irreducible k-points): 19 s on 4 vCPUs (AMD EPYC).", "Together these used 23 vCPU-minutes."]}}